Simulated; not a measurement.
{"formula": "Cd2ZnTe2Se", "space_group": "Cmc2_1", "property": "point defect", "of": {"defect": "F on Se's site"}, "method": {"name": "HSE06 supercell at one k-point, with the atoms held where r²SCAN+rVV10 left them after a search in PBEsol, and corrected for its size", "program": "VASP 6.6.1, with our DFT code for the band gap and the permittivities, and pydefect 0.10.1 for the correction", "known_error": "Twenty donors' levels were 0.13 eV from measured ones on average, but the eight deeper than 0.1 eV were 0.3 off and the worst 1.2."}, "notes": ["Charges from +1 to −1 were calculated, in a supercell of 48 atoms whose images lie 10.4 Å apart. There, at one mean-value k-point, away from Γ, VASP relaxed nine defect structures with PBEsol, and then, with r²SCAN+rVV10, the best at each charge that the defect held. A relaxation stops, often at its first step in the second functional, once it is predicted to gain under 4 meV more in the first or 8 meV in the second, and that gain is counted. One that runs out of steps may have up to 50 meV left. The size correction (after Kumagai and Oba) uses a static permittivity of 10.0 to 10.5 by axis.", "Only the nearest neighbours are listed, so longer bonds may be left out.", "The remaining notes are on the crystal's structure and ground state.", "The gap in r²SCAN+rVV10 is typically 20 to 30% too narrow, by our tests.", "With spin–orbit coupling a gap in r²SCAN+rVV10 is usually too narrow, so it needn't be nearer the real one than the gap without."], "values": {"host_band_gap_eV": 1.75, "stable_charges": [1, -1], "transition_levels": [{"charges": "+1/-1", "above_valence_band_eV": 1.44, "below_conduction_band_eV": 0.31}]}, "structure": {"cell": {"a": 13.283, "b": 7.594, "c": 7.158}, "sites": [["Cd", "8b", 0.1564, 0.1779, 0], ["Zn", "4a", 0, 0.3558, 0.4768], ["Te", "8b", 0.1562, 0.1794, 0.6063], ["Se", "4a", 0, 0.3562, 0.1321]], "relaxed_in": "r²SCAN+rVV10", "starting_structure": "a calculated one from the Alexandria database"}, "ground_state": {"method": "r²SCAN+rVV10", "program": "our DFT code", "energy_above_hull_meV_per_atom": 30, "magnetic_order": "none"}, "notes_on_the_results": {"notes": ["VASP then ran HSE06 on three of the defect's structures and on the perfect cell, with the atoms held. Those are the states that were stable in r²SCAN or might become so, and the hybrid hasn't tested any other charge. The valence-band top is the perfect cell's highest level, moved by r²SCAN's step from its k-point to the true top, and the gap of 1.7 eV is HSE06's by our DFT code. These values leave out spin–orbit coupling, which narrows the ground state's gap by 0.20 eV.", "As the Fermi level rises through the gap, the defect's charge goes from +1 to −1. (+1/−1) lies 1.44 eV above the valence-band top and 0.31 eV below the conduction-band bottom. It takes more than one electron at once (negative U), and there the charge 0 lies 0.29 eV higher by a hydrogen-like estimate.", "Counting from the valence-band top, the study from r²SCAN+rVV10's energies, in the same gap, has (+1/−1) at 1.20 eV.", "At a charge of +1, it has 1 Zn at 1.95 Å and 1 Cd at 2.25 Å, where Se had 2 Zn at 2.46 Å and 2 Cd at 2.65 Å (of which 1 Cd is now 3.48 Å away and 1 Zn is now 3.75 Å away), and lies 0.7 Å off the site. At a charge of −1, it has 2 Zn at 1.94 to 2.13 Å, where Se had 2 Zn at 2.46 Å and 2 Cd at 2.65 Å (of which 2 Cd are now 2.88 to 2.92 Å away), and lies 1.1 Å off the site, and 2 Cd atoms have moved 0.7 Å towards the defect's site."]}, "run_times": {"this_property": ["Our DFT code, r²SCAN single point, 2 runs (12 atoms): 11 s (36 k-points) and 20 s (120 k-points) on 4 vCPUs (AMD EPYC 9R45).", "Our DFT code, r²SCAN single point with band energies, 3 runs (12 atoms): from 31 s (64 k-points, bands at 4 k-points) to 43 s (36 k-points, bands at 51 k-points) on 4 vCPUs (Intel Xeon), summing to 1.9 min.", "Our DFT code, HSE06 single point (12 atoms, 48 k-points): 3.2 min on 16 vCPUs (AMD EPYC).", "Our DFT code, r²SCAN DFPT Γ-point phonons, permittivity and Born charges with their ground state (12 atoms, 72 k-points, 6×6×6 k-mesh for the density and further k-points of its own for the field's response): 3.8 min on 16 vCPUs (Intel Xeon).", "pydefect, finite-size charge corrections, 10 runs: 2 s each on 4 vCPUs (Intel Xeon), summing to 20 s.", "Its runs, timed or not, include those on the perfect crystal, and the semilocal search for the defect's structures."]}}